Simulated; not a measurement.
{"formula": "InOAt", "space_group": "Pmmn", "property": "relaxed structure and formation energy", "method": {"name": "r²SCAN+rVV10", "program": "our DFT code", "known_error": "On layered crystals in our tests, it missed measured formation enthalpies by 0.08 eV per atom and volumes by 1.9% on average."}, "notes": ["A learned potential took the relaxation's first steps, and DFT finished it. No distortion of lower symmetry was looked for, except any that an order of spins or orbitals brings, so the crystal may be unstable against one.", "The values with spin–orbit coupling rest on a further run, with no atom moved. All the others leave it out. In our tests on six compounds, our DFT code and VASP differed by 0.01 eV per atom on average in the coupling's effect on the formation energy.", "The hull is built from a list of measured and predicted phases of these elements, in the same method. Most of those were relaxed by a learned potential and then loosely by DFT, which in a few left the potential's cell as it was.", "Our list of phases has no other structure of this formula, so none was compared.", "Nearly all the compounds of At from which the hull is built are copies of like elements' compounds, so a missing competing phase is likelier than usual.", "Spin–orbit coupling, left out unless a result names it, is strong in At. In our r²SCAN tests it raised four astatides' formation energies by 0.2 eV per At atom, lowered KAtF₄'s by as much, and narrowed the astatides' gaps by up to 0.9 eV.", "Astatine has no stable isotope, so this crystal is radioactive.", "Its two gaps alone don't show whether spin–orbit coupling has inverted the bands.", "The gap of an oxide of Zn, Cd, In or tetravalent Sn in r²SCAN+rVV10 is often half the real one.", "With spin–orbit coupling a gap in r²SCAN+rVV10 is usually too narrow, unless the bands are inverted, so it needn't be nearer the real one than the gap without."], "caution": "Some of these results are doubtful; see the notes after them.", "structure": {"origin_choice": 2, "cell": {"a": 3.88, "b": 4.052, "c": 9.605}, "sites": [["In", "2a", 0.25, 0.25, 0.1002], ["O", "2b", 0.25, 0.75, 0.0253], ["At", "2b", 0.25, 0.75, 0.6662]], "relaxed_in": "r²SCAN+rVV10", "before_relaxation": {"source": "a guess, made by putting other elements into another crystal's structure, with its cell estimated from like compounds, by learned potentials and a fit to DFT's volumes", "space_group": "Pmmn", "origin_choice": 2, "cell": {"a": 3.899, "b": 4.076, "c": 9.858}, "sites": [["In", "2a", 0.25, 0.25, 0.097], ["O", "2b", 0.25, 0.75, 0.0238], ["At", "2b", 0.25, 0.75, 0.6715]]}}, "values": {"formation_energy_eV_per_atom": -1.184, "energy_above_hull_meV_per_atom": 62, "band_gap_eV": 0.55, "gap_is_direct": false, "least_direct_gap_eV": 0.9, "density_g_per_cm3": 7.5, "volume_Å3_per_atom": 25.17, "magnetic_order": "none", "formation_energy_with_spin_orbit_eV_per_atom": -1.141, "band_gap_with_spin_orbit_eV": 0.11, "least_direct_gap_with_spin_orbit_eV": 0.25, "dimensions_of_bonding": 2, "is_polar": false, "nearest_neighbours_Å": {"In–O": 2.15, "In–At": 2.97}, "neighbours": {"In": "4 O (2 at 2.15 and 2 at 2.28 Å) and 2 At at 2.97 Å", "O": "4 In (2 at 2.15 and 2 at 2.28 Å)", "At": "2 In at 2.97 Å (82° apart)"}, "shortest_distances_of_other_pairs_Å": {"In–In": 3.4}, "lowest_mixture_of_other_formulas": [{"formula": "In2O3", "space_group": "Ia-3", "share_of_atoms": 0.556, "formation_energy_eV_per_atom": -1.909, "structure_is_from": "the Materials Project"}, {"formula": "InAt3", "space_group": "C2/m", "share_of_atoms": 0.444, "formation_energy_eV_per_atom": -0.417, "structure_is_by_analogy": true}], "energy_above_that_mixture_meV_per_atom": 62}, "notes_on_the_results": {"notes": ["With a gap as narrow as this crystal's, r²SCAN+rVV10 can put the wrong valley lowest, as it does in Ge.", "Through its 4 O, In shares edges with 4 In, and corners with 4 In (In–O–In 116 to 141°). That count leaves out At.", "The strongest bonds, judged by their lengths, form layers, and the shortest contact between those is At–At at 4.25 Å.", "The formation energy is relative to fcc In, O₂ molecules and solid At₂ (a calculated form, as the solid has never been made).", "The relaxed crystal is itself among the listed phases, one built by analogy with a form of InOBr.", "No moments survive from a start with parallel spins.", "The band gap is indirect, from a point near k = (0.41, 0, 0.5) to Γ. The least direct gap lies at Γ. Here k is in the reciprocal axes of the conventional cell."]}, "run_times": {"relaxation_and_ground_state": ["The learned potential PET-MAD, first guess at the structure, which DFT may not use (6 atoms): 10 s on 4 vCPUs (Intel Xeon).", "Our DFT code, r²SCAN+rVV10 single point, 2 runs (6 atoms): 12 s (80 k-points) and 27 s (60 k-points, spin-polarised) on 4 vCPUs (Intel Xeon).", "Our DFT code, r²SCAN+rVV10 relaxation (6 atoms, 120 k-points, 21 steps): 3.5 min on 4 vCPUs (Intel Xeon).", "Our DFT code, r²SCAN+rVV10 relaxation (6 atoms, 252 k-points, 2 steps): 12 s on 16 vCPUs (Intel Xeon).", "Our DFT code, r²SCAN+rVV10 single point with band energies (6 atoms, 168 k-points, bands at 159 k-points): 8 s on 16 vCPUs (Intel Xeon).", "Our DFT code, r²SCAN+rVV10 single point with band energies (6 atoms, 168 k-points, bands at 11 k-points): 16 s on 4 vCPUs (Intel Xeon).", "Our DFT code, r²SCAN+rVV10+SOC single point with band energies, 2 runs (6 atoms, 80 k-points): 22 s (bands at 15 k-points) and 34 s (with a search for the band edges over many further k-points) on 16 vCPUs.", "Together these used 38 vCPU-minutes."]}}